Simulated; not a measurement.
{"formula": "Ba3Ag3In8", "space_group": "C2/m", "property": "Bader charges", "method": {"name": "r²SCAN, with Bader's analysis of the density", "program": "our DFT code", "known_error": "In our tests on over 100 crystals, our DFT code's and VASP's mean charges of an element differed by 0.01 e in the median, and by about 0.3 e at most, in perchlorates, where our DFT code's match a calculation with all the electrons."}, "notes": ["Sites are numbered by element in the order of the structure's list, and are given only where an element's atoms differ by 0.05 e or more.", "A Bader charge is not an oxidation state: in a salt it's usually smaller, and in an alloy it also counts how the atoms share the space.", "Our own script averages the atoms' charges, and gives any maximum of the density on a bond between two like atoms of a non-metal or metalloid to those atoms.", "Electrons between the atoms, as in an electride, count as an atom's unless the density has a maximum there."], "values": {"mean_charges_e": {"Ba": 1.18, "Ag": -0.59, "In": -0.22}, "charges_of_unlike_sites_e": {"Ba1": 1.23, "Ba2": 1.15, "Ag1": -0.48, "Ag2": -0.64, "In1": -0.3, "In2": -0.15, "In3": -0.39, "In4": -0.04}, "mean_basin_volumes_Å3": {"Ba": 27.7, "Ag": 26.0, "In": 28.4}}, "structure": {"cell": {"a": 18.057, "b": 5.073, "c": 10.245, "beta": 124.09}, "sites": [["Ba", "2a", 0, 0, 0], ["Ba", "4i", 0.2878, 0, 0.2863], ["Ag", "2c", 0, 0, 0.5], ["Ag", "4i", 0.3484, 0, 0.9965], ["In", "4i", 0.1412, 0, 0.4327], ["In", "4i", 0.1427, 0, 0.8582], ["In", "4i", 0.3464, 0, 0.7156], ["In", "4i", 0.4961, 0, 0.3242]], "relaxed_in": "r²SCAN", "starting_structure": "a calculated one from the Alexandria database"}, "ground_state": {"method": "r²SCAN", "program": "our DFT code", "energy_above_hull_meV_per_atom": 79, "magnetic_order": "none"}, "notes_on_the_results": {"notes": ["The remaining notes are on the crystal's structure and ground state.", "Another structure of this formula, one from Alexandria in space group Immm, lies 24 meV per atom below the crystal."]}, "run_times": {"this_property": ["Our DFT code, r²SCAN single point with Bader charges (14 atoms, 240 k-points): 28 s on 16 vCPUs (Intel Xeon)."]}}